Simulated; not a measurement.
{"formula": "Rb7CuAu4O2", "space_group": "Immm", "property": "electric field gradients and quadrupole couplings", "method": {"name": "r²SCAN", "program": "dft", "known_error": "These runs use's own PAW data, which differ from the ground state's."}, "notes": ["The gradients are for atoms at rest. Vzz is the tensor's principal value of largest size. A coupling is the size of eQVzz/h, for the isotope's tabulated quadrupole moment Q (Stone, IAEA, INDC(NDS)-0833, 2021). A site's number counts its element's sites in the structure's order.", "Spin–orbit coupling is left out, which can move the gradients at and beside Au. In our tests it moved some heavy elements' by next to nothing, and Bi's in Bi₂Se₃ by over half.", "The remaining notes are on the crystal's structure and ground state.", "r²SCAN binds monovalent Cu in oxides too weakly against divalent Cu and the metal, by about 0.1 eV for each Cu atom in our test against measurement. So it makes Cu₂O unstable against CuO and Cu, though the real one is stable.", "r²SCAN puts Cu's and Ag's filled d levels too high, so such a compound's gap is typically 0.6 to 1.1 eV too narrow, and can close."], "values": {"sites": {"Rb1": {"Vzz_1e21_V_per_m2": -13.2, "asymmetry": 0.22, "isotope": "87Rb", "quadrupole_coupling_size_MHz": 42.7, "highest_NQR_line_MHz": 21.5}, "Rb2": {"Vzz_1e21_V_per_m2": -12.1, "asymmetry": 0.13, "isotope": "87Rb", "quadrupole_coupling_size_MHz": 39.0, "highest_NQR_line_MHz": 19.6}, "Rb3": {"Vzz_1e21_V_per_m2": -6.13, "asymmetry": 0.01, "isotope": "87Rb", "quadrupole_coupling_size_MHz": 19.8, "highest_NQR_line_MHz": 9.9}, "Cu": {"Vzz_1e21_V_per_m2": -10.8, "asymmetry": 0.05, "isotope": "63Cu", "quadrupole_coupling_size_MHz": 57.5, "highest_NQR_line_MHz": 28.8}, "Au1": {"Vzz_1e21_V_per_m2": 3.89, "asymmetry": 0.65, "Vzz_axis": "along b", "isotope": "197Au", "quadrupole_coupling_size_MHz": 51.5, "highest_NQR_line_MHz": 27.5}, "Au2": {"Vzz_1e21_V_per_m2": 1.89, "asymmetry": 0.39, "Vzz_axis": "along b", "isotope": "197Au", "quadrupole_coupling_size_MHz": 25.0, "highest_NQR_line_MHz": 12.8}, "O": {"Vzz_1e21_V_per_m2": 5.3, "asymmetry": 0.09, "isotope": "17O", "quadrupole_coupling_size_MHz": 3.28, "highest_NQR_line_MHz": 0.983}}}, "structure": {"cell": {"a": 5.691, "b": 9.071, "c": 16.628}, "sites": [["Rb", "2a", 0, 0, 0], ["Rb", "4h", 0, 0.2075, 0.5], ["Rb", "8l", 0, 0.2792, 0.1657], ["Cu", "2d", 0.5, 0, 0.5], ["Au", "4i", 0, 0, 0.3085], ["Au", "4j", 0.5, 0, 0.15], ["O", "4g", 0, 0.302, 0]], "relaxed_in": "r²SCAN", "starting_structure": "a calculated one, made by putting other elements into a structure from the Materials Project or the Crystallography Open Database and relaxing it with the learned potential PET-OMat"}, "ground_state": {"method": "r²SCAN", "program": "dft", "energy_above_hull_meV_per_atom": 1, "magnetic_order": "none"}, "notes_on_the_results": {"notes": ["By Löwdin's projections in the DFT code, Au1's d orbitals hold 9.95 electrons, and dxy + dx²−y² − (dxz + dyz)/2 − dz² is 0.00, with z along the axis of Vzz; Au2's d orbitals hold 9.95 electrons, and dxy + dx²−y² − (dxz + dyz)/2 − dz² is 0.00, with z along the axis of Vzz. These counts move charge from anions to cations, so they compare only between sites with like neighbours, and to about 0.03 electron. A positive imbalance makes Vzz more positive, but uneven p orbitals, which aren't counted, often outweigh it.", "The gradient at Au1 and Au2 is less sure than the known error says. Those of linear gold(I) were 11 to 38% too small, and those of square-planar gold(III) up to 1.9 mm/s off, most of all where the measured one is near zero."]}, "run_times": {"this_property": ["r²SCAN single point with electric field gradients (14 atoms, 96 k-points): 29 s on 4 vCPUs (Intel Xeon).", "r²SCAN single point (14 atoms, 96 k-points): 50 s on 4 vCPUs (Intel Xeon).", "Together these used 5.3 vCPU-minutes."]}}